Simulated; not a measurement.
{"formula": "K2TlRhF6", "space_group": "Fm-3m", "property": "effective masses", "method": {"name": "r²SCAN without spin–orbit coupling or phonons, as the bare bands' conductivity masses, averaged over each edge's carriers at 300 K", "program": "The DFT code and BoltzTraP2 26.3.1"}, "notes": ["The distance to the next band is the least at one k-point, among the states within 0.1 eV of the edge.", "Spin–orbit coupling on its heavy atoms can change the masses markedly.", "Coordinates of k are in the reciprocal axes of the conventional cell.", "The remaining notes are on the crystal's structure and ground state.", "In our tests on compounds of Rh, Ir, Pd, Pt or Au with oxygen or a halogen, the gap in r²SCAN was typically 30 to 50% narrower than HSE06's, which may itself be too wide.", "With spin–orbit coupling a gap in r²SCAN is usually too narrow, so it needn't be nearer the real one than the gap without."], "caution": "Some of these results are doubtful; see the notes after them.", "structure": {"cell": {"a": 9.032}, "sites": [["K", "8c", 0.25, 0.25, 0.25], ["Tl", "4a", 0, 0, 0], ["Rh", "4b", 0.5, 0.5, 0.5], ["F", "24e", 0.2806, 0, 0]], "relaxed_in": "r²SCAN", "starting_structure": "a calculated one from the Materials Project"}, "values": {"electron_mass_mₑ": 1.3, "electron_density_of_states_mass_mₑ": 11, "effective_density_of_conduction_states_at_300_K_per_cm3": 9e+20, "conduction_bottom_at": "near k = (0.5, 0.5, 0.07)", "distance_to_the_next_conduction_band_eV": 0.0, "hole_mass_mₑ": 22, "hole_density_of_states_mass_mₑ": 36, "effective_density_of_valence_states_at_300_K_per_cm3": 5.4e+21, "valence_top_at": "W", "distance_to_the_next_valence_band_eV": 0.0}, "ground_state": {"method": "r²SCAN", "program": "dft", "energy_above_hull_meV_per_atom": 74, "magnetic_order": "none"}, "notes_on_the_results": {"notes": ["HSE06 puts the conduction bottom at L, so the electrons' masses may differ from these.", "HSE06 puts the valence top at L, so the holes' masses may differ from these.", "With spin–orbit coupling the valence top is at X, so the holes' masses may differ from these."], "on_the_method": {"known_error": "We have no test on bands as narrow as its holes', whose masses depend strongly on the functional, and whose real carriers often hop as small polarons."}}, "run_times": {"this_property": ["r²SCAN single point with band energies, 4 runs (10 atoms, 4×4×4 k-mesh): from 6 s (bands at 2 k-points) to 29 s (bands at 124 k-points) on 4 vCPUs (Intel Xeon), summing to 55 s.", "r²SCAN single point with band energies, 3 runs (10 atoms, 4×4×4 k-mesh): from 6 s to 12 s (both of those: bands at 320 k-points) on 16 vCPUs, summing to 27 s.", "BoltzTraP2, band interpolation and Boltzmann transport (10 atoms, 5 bands, 455 irreducible k-points): 14 s on 4 vCPUs (Intel Xeon).", "Together these used 12 vCPU-minutes."]}}